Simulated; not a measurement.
{"formula": "Au8Zn2Al3", "space_group": "Cmmm", "property": "plasma frequency and Fermi velocity", "method": {"name": "r²SCAN", "program": "The DFT code and BoltzTraP2 26.3.1", "known_error": "In our tests on 28 metals, its plasma frequencies missed the measured ones by 13% in the median and were mostly too high, most of all in the magnets Fe and FeSn, at 1.7 and 2.6 times the measured."}, "notes": ["BoltzTraP2 interpolated the bands from 2816 irreducible k-points. The sums over the Fermi surface are at 300 K, without spin–orbit coupling. The plasma frequency is Drude's, unscreened. All electrons are taken to have one mean free path λ, which isn't calculated. Correlations that make electrons heavier are left out."], "values": {"plasma_frequency_eV": 6.72, "rms_fermi_velocity_1e5_m_per_s": 10.2, "resistivity_times_mean_free_path_1e-16_ohm_m2": 12.1, "lowest_plasma_frequency_eV": 6.01, "highest_plasma_frequency_eV": 7.84, "resistivity_times_mean_free_path_along_best_axis_1e-16_ohm_m2": 9.33, "resistivity_times_mean_free_path_along_worst_axis_1e-16_ohm_m2": 14.5}, "structure": {"cell": {"a": 7.872, "b": 13.048, "c": 4.442}, "sites": [["Au", "4i", 0, 0.1574, 0], ["Au", "4i", 0, 0.3837, 0], ["Au", "8q", 0.2216, 0.1133, 0.5], ["Zn", "4j", 0, 0.2686, 0.5], ["Al", "2c", 0.5, 0, 0.5], ["Al", "4g", 0.2084, 0, 0]], "relaxed_in": "r²SCAN", "starting_structure": "a calculated one from the Alexandria database"}, "ground_state": {"method": "r²SCAN", "program": "dft", "energy_above_hull_meV_per_atom": 52, "magnetic_order": "none"}, "notes_on_the_results": {"notes": ["The plasma frequency is 7.84 eV along c, 6.14 along a and 6.01 along b, with a root mean square of 6.72. On their own k-mesh, these sums have 0.29 states per eV and atom at the Fermi level.", "The resistivity times λ is 9.33 × 10⁻¹⁶ Ω m² along c, 13.9 along a and 14.5 along b, with a harmonic mean of 12.1."]}, "run_times": {"this_property": ["r²SCAN single point with band energies, 13 runs (13 atoms, 180 k-points): from 8 s (bands at 65 k-points) to 85 s (bands at 704 k-points) on 16 vCPUs, summing to 7.7 min.", "BoltzTraP2, band interpolation and Boltzmann transport, 5 runs (13 atoms, 7 bands): from 12 s (168 irreducible k-points) to 48 s (2,816 irreducible k-points) on 4 vCPUs, summing to 1.8 min.", "Together these used 2.2 vCPU-hours."]}}